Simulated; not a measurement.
{"formula": "GeSe2", "space_group": "P2_1/c", "property": "Seebeck coefficient against doping and temperature", "of": {"carriers": "holes"}, "method": {"name": "Boltzmann equation at a constant relaxation time, on r²SCAN's bands with spin–orbit coupling and without rVV10", "program": "The DFT code and BoltzTraP2 26.3.1", "known_error": "In our only tests with gaps over 1 eV in r²SCAN, on three oxides and TiCoSb, whose gaps reach 2.2 eV, it fell short of all 14 measured coefficients, typically by a third. Our checks add no k-points between the lines that a note describes, so a value can occasionally be off by several times what they show, above all where many bands cross near an edge, as in a supercell."}, "notes": ["Each mass is that of one parabolic band with as many holes and the same conductivity or Seebeck coefficient.", "The values without an axis are for grains of all orientations side by side. In so low a symmetry the axes are the conductivity's principal ones, which are found anew at each doping and temperature.", "While one sign of carrier conducts, the coefficient depends on how the relaxation time changes with energy, and not on its length. The second set of values has scattering in proportion to the density of states, which in doped crystals missed measurements by more, nearly always falling short, and sometimes had the wrong sign.", "The highest power factor is sought among the dopings of 10¹⁷ to 10²¹ per cm³ that give the coefficient the carriers' own sign, and leave the Fermi level within 0.5 eV of the gap.", "Doping only moves the Fermi level in the static crystal's bands, which is crude at 10²¹ per cm³. Phonon drag and polarons are left out, and whether the crystal can be so doped or so heated isn't calculated.", "The remaining notes are on the crystal's structure and ground state.", "A real form can lie above another if it is made at high pressure or temperature. DFT can also misrank two forms, as r²SCAN puts rutile above anatase, and hcp Co above bcc.", "The gap in r²SCAN+rVV10 is typically 20 to 30% too narrow, by our tests."], "caution": "The crystal's structure or ground state is in some doubt; see the notes after the results.", "values": {"net_doping_per_cm3": [1e+18, 1e+19, 1e+20, 1e+21], "seebeck_coefficient_microvolt_per_K": {"300 K": [592, 394, 202, 45], "600 K": [668, 469, 272, 84], "900 K": [708, 510, 312, 117]}, "seebeck_coefficient_with_scattering_by_density_of_states_microvolt_per_K": {"300 K": [534, 337, 152, -4], "600 K": [620, 422, 225, 36], "900 K": [667, 469, 271, 74]}, "seebeck_coefficient_by_axis_microvolt_per_K": {"best conducting": {"300 K": [589, 392, 198, 21], "600 K": [654, 455, 257, 60], "900 K": [692, 493, 295, 95]}, "second": {"300 K": [616, 420, 246, 119], "600 K": [null, null, null, null], "900 K": [null, null, null, null]}, "third": {"300 K": [590, 392, 199, 89], "600 K": [689, 491, 296, 122], "900 K": [737, 539, 342, 151]}}, "conductivity_over_relaxation_time_1e18_per_ohm_m_s": {"300 K": [0.017, 0.17, 1.6, 8.9], "600 K": [0.01, 0.1, 0.97, 6.3], "900 K": [0.0063, 0.063, 0.61, 4.4]}, "conductivity_over_relaxation_time_by_axis_1e18_per_ohm_m_s": {"best conducting": {"300 K": [0.042, 0.42, 3.9, 19], "600 K": [0.024, 0.24, 2.2, 13], "900 K": [0.014, 0.14, 1.3, 8.8]}, "second": {"300 K": [0.0044, 0.043, 0.4, 5.1], "600 K": [null, null, null, null], "900 K": [null, null, null, null]}, "third": {"300 K": [0.0042, 0.041, 0.38, 2.4], "600 K": [0.0027, 0.027, 0.26, 2.0], "900 K": [0.0019, 0.019, 0.18, 1.5]}}, "undoped_seebeck_coefficient_microvolt_per_K": {"900 K": -464}, "undoped_seebeck_coefficient_with_scattering_by_density_of_states_microvolt_per_K": {"900 K": -746}, "undoped_seebeck_coefficient_by_axis_microvolt_per_K": {"best conducting": {"900 K": -549}, "second": {"900 K": null}, "third": {"900 K": -194}}, "undoped_conductivity_over_relaxation_time_1e18_per_ohm_m_s": {"900 K": 7.6e-05}, "undoped_conductivity_over_relaxation_time_by_axis_1e18_per_ohm_m_s": {"best conducting": {"900 K": 0.00019}, "second": {"900 K": null}, "third": {"900 K": 1.6e-05}}, "undoped_carriers_of_each_sign_per_cm3": {"900 K": 3500000000000000.0}, "fermi_level_below_the_valence_band_top_eV": {"300 K": [-0.12, -0.06, 0.01, 0.12], "600 K": [-0.3, -0.18, -0.06, 0.09], "900 K": [-0.51, -0.34, -0.15, 0.05]}, "conductivity_mass_in_electron_masses": {"300 K": [1.7, 1.7, 1.8, 3.2], "600 K": [2.8, 2.8, 2.9, 4.4], "900 K": [4.5, 4.5, 4.6, 6.3]}, "seebeck_mass_in_electron_masses": {"300 K": [2.1, 2.1, 2.1, 1.5], "600 K": [1.9, 1.9, 1.9, 1.5], "900 K": [1.8, 1.8, 1.7, 1.4]}, "highest_power_factor_over_relaxation_time_1e10_W_per_m_K2_s": {"300 K": 6.6, "600 K": 8.6, "900 K": 8.2}, "doping_at_that_power_factor_per_cm3": {"300 K": 1e+20, "600 K": 3e+20, "900 K": 4e+20}, "seebeck_coefficient_at_that_power_factor_microvolt_per_K": {"300 K": 175, "600 K": 189, "900 K": 198}, "gap_of_these_bands_eV": 1.83}, "structure": {"cell": {"a": 7.035, "b": 16.937, "c": 11.844, "beta": 90.84}, "sites": [["Ge", "4e", 0.1708, 0.1492, 0.2772], ["Ge", "4e", 0.1592, 0.5005, 0.2994], ["Ge", "4e", 0.342, 0.1537, 0.7216], ["Ge", "4e", 0.326, 0.6903, 0.2269], ["Se", "4e", 0.0824, 0.6605, 0.0948], ["Se", "4e", 0.1585, 0.2449, 0.1334], ["Se", "4e", 0.174, 0.0223, 0.1927], ["Se", "4e", 0.2296, 0.116, 0.9019], ["Se", "4e", 0.2774, 0.0358, 0.6195], ["Se", "4e", 0.326, 0.6775, 0.791], ["Se", "4e", 0.3278, 0.6071, 0.3863], ["Se", "4e", 0.4259, 0.1705, 0.4034]], "relaxed_in": "r²SCAN+rVV10", "starting_structure": "a calculated one from the Materials Project"}, "ground_state": {"method": "r²SCAN+rVV10", "program": "dft", "energy_above_hull_meV_per_atom": 9, "magnetic_order": "none"}, "notes_on_the_results": {"notes": ["The bands have a gap of 1.83 eV, against a gap of 1.87 eV without spin–orbit coupling.", "The sums count the calculated bands' states within 1.2 eV of the band edges, with BoltzTraP2's limit on the Fermi function's argument (fd._FD_XMAX) set to 60. For the second set, our script finds the mean squared velocity at each energy in bins of 0.005 meV, on up to eight randomly shifted k-meshes.", "BoltzTraP2 interpolated the bands from 297 k-points that symmetry leaves distinct, and misses further points near the edges by about 1 meV. The crystal's lattice planes lie up to 16.9 Å apart, so each k-point near a band edge was put on a line of 16 across the zone, at right angles to those planes. As a check, the sums were repeated with lines of half as many, and with a Fourier series that is smoother from one line to the next, each time with other random shifts. That changes the given tables of Seebeck coefficients and conductivities by 5% or less, with a coefficient's size taken as at least 86 μV/K and at most 500. Any that it changes by over 5%, or doesn't give, is null, as is an axis's coefficient wherever its conductivity is. So is any mass or power factor that rests on one, or itself changes by over 10%, or whose best doping isn't settled.", "The undoped values hang on the gap, and the coefficient above all on the assumption that electrons and holes have the same relaxation time. At 900 K they hold only for a perfect crystal, since a real one's defects can outnumber so few carriers. At 300 and 600 K so few carriers cross the gap that they aren't given.", "The remaining notes are on the crystal's structure and ground state.", "The crystal lies 9 meV per atom above another structure of this formula, one from the Materials Project in space group I-42d, whose strongest bonds, judged by their lengths, form a three-dimensional network."]}, "run_times": {"this_property": ["r²SCAN single point (48 atoms, 8 k-points): 43 s on 4 vCPUs (AMD EPYC 9R45).", "r²SCAN single point (48 atoms, 36 k-points): 36 s on 16 vCPUs (AMD EPYC).", "r²SCAN single point with band energies, 3 runs (48 atoms, 8 k-points): from 37 s (bands at 10 k-points) to 62 s (bands at 27 k-points) on 16 vCPUs (Intel Xeon), summing to 2.5 min.", "r²SCAN+SOC single point with band energies, 8 runs (48 atoms, 8 k-points): from 3.0 min (bands at 15 k-points) to 33 min (bands at 48 k-points) on 16 vCPUs, summing to 97 min.", "BoltzTraP2, band interpolation and Boltzmann transport, 3 runs (48 atoms, 46 bands): from 17 s (153 irreducible k-points) to 26 s (297 irreducible k-points) on 4 vCPUs (AMD EPYC), summing to 63 s.", "Together these used 27 vCPU-hours."]}}